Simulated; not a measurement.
{"formula": "In2SnTe4", "space_group": "P-42m", "property": "Bader charges", "method": {"name": "r²SCAN+rVV10, with Bader's analysis of the density", "program": "our DFT code", "known_error": "In our tests on over 100 crystals, our DFT code's and VASP's mean charges of an element differed by 0.01 e in the median, and by about 0.3 e at most, in perchlorates, where our DFT code's match a calculation with all the electrons."}, "notes": ["A Bader charge is not an oxidation state: in a salt it's usually smaller, and in an alloy it also counts how the atoms share the space.", "Our own script averages the atoms' charges, and gives any maximum of the density on a bond between two like atoms of a non-metal or metalloid to those atoms.", "The values leave out spin–orbit coupling.", "The remaining notes are on the crystal's structure and ground state.", "With spin–orbit coupling a gap in r²SCAN+rVV10 is usually too narrow, so it needn't be nearer the real one than the gap without."], "caution": "The crystal's structure or ground state is in some doubt; see the notes after the results.", "structure": {"cell": {"a": 6.253, "c": 7.058}, "sites": [["In", "2e", 0.5, 0, 0], ["Sn", "1b", 0.5, 0.5, 0.5], ["Te", "4n", 0.2194, 0.2194, 0.2449]], "relaxed_in": "r²SCAN+rVV10", "starting_structure": "a calculated one from the Alexandria database"}, "values": {"mean_charges_e": {"In": 0.82, "Sn": 0.66, "Te": -0.57}, "mean_basin_volumes_Å3": {"In": 25.2, "Sn": 33.9, "Te": 47.9}}, "ground_state": {"method": "r²SCAN+rVV10", "program": "our DFT code", "energy_above_hull_meV_per_atom": 130, "magnetic_order": "none"}, "notes_on_the_results": {"notes": ["The remaining notes are on the crystal's structure and ground state.", "In r²SCAN+rVV10, a gap as narrow as this crystal's is often half the real one, or less.", "Spin–orbit coupling takes the ground state's density of states at the Fermi level from 0.00 to 0.04 per eV per atom."]}, "run_times": {"this_property": ["Our DFT code, r²SCAN+rVV10 single point with Bader charges (7 atoms, 150 k-points): 31 s on 4 vCPUs (Intel Xeon)."]}}